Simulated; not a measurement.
{"formula": "LiPaPd2As2", "space_group": "P-3m1", "property": "band gap", "method": {"name": "HSE06, without phonons or spin–orbit coupling, but for the values that name the coupling", "program": "dft", "known_error": "In our three tests on gaps that end in an empty f level, HSE06 without spin–orbit coupling lay 0 to 1.1 eV above the measured optical gap."}, "notes": ["HSE06's band edges were sought on its k-mesh, at points where the ground state's bands lie at or near their edges, and where its own levels pointed to a narrower gap. So a place that symmetry doesn't fix is usually taken from those bands, and is only rough.", "The change that spin–orbit coupling makes to the gap is from HSE06 made self-consistent with it.", "Coordinates of k are in the reciprocal axes of the conventional cell.", "The remaining notes are on the crystal's structure and ground state.", "Few compounds of Pa have been made, so a missing competing phase is likelier than usual.", "The ground state's two gaps alone don't show whether spin–orbit coupling has inverted the bands."], "structure": {"cell": {"a": 4.233, "c": 6.672}, "sites": [["Li", "1a", 0, 0, 0], ["Pa", "1b", 0, 0, 0.5], ["Pd", "2d", "1/3", "2/3", 0.1605], ["As", "2d", "1/3", "2/3", 0.7409]], "relaxed_in": "r²SCAN", "starting_structure": "a calculated one from the Alexandria database"}, "values": {"band_gap_eV": 0.74, "gap_type": "indirect", "valence_top_at": "Γ", "conduction_bottom_at": "near k = (0.14, 0, 0.5)", "least_direct_gap_eV": 0.98, "least_direct_gap_at": "A", "band_gap_with_spin_orbit_eV": 0.59, "least_direct_gap_with_spin_orbit_eV": 0.84}, "ground_state": {"method": "r²SCAN", "program": "dft", "energy_above_hull_meV_per_atom": 0, "band_gap_eV": 0.37, "band_gap_with_spin_orbit_eV": 0.26, "magnetic_order": "none"}, "run_times": {"this_property": ["HSE06 single point with band energies (6 atoms, 196 k-points, bands at 6 k-points): 55 s on 16 vCPUs (Intel Xeon).", "HSE06+SOC single point with band energies, 4 runs (6 atoms, 196 k-points): from 3.7 min (bands at 4 k-points) to 18 min (bands at 9 k-points) on 16 vCPUs, summing to 35 min.", "Together these used 9.5 vCPU-hours."]}}